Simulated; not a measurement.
{"property": "binding energies and charge levels of a defect pair", "host": "silicon", "formula": "Si", "space_group": "Fd-3m", "defect": "Au on a site of Si next to N on a site of Si", "symbol": "Au_Si–N_Si", "method": "The defects' values and the gaps are calculated by DFT, and not measured. The main ones are the hybrid HSE06's, with r²SCAN's beside them where those were obtained. The program is the DFT code, a plane-wave PAW code, at 420 eV, with one mean-value k-point in each supercell. In every functional the cell is held at r²SCAN's lattice, and the host's sites and the distances between them are r²SCAN's. At each charge r²SCAN relaxed many starts in the small cell (sites, bonds made or broken, spins and random moves), and the best of those in the main cell. HSE06 then relaxed the best few at the charges that might be stable, with further starts where a carrier might settle on one atom. In the main cell the lowest states' energies add r²SCAN's change from that k-point to a 2×2×2 mesh. Charged cells have Kumagai and Oba's correction (Phys. Rev. B 89, 195205), by our own code, with the static permittivity. Band edges are the perfect crystal's in the same functional, a hybrid's from a coarse mesh plus r²SCAN's change to a fine one, and they aren't shifted to the measured gap. As a check of the size, r²SCAN's lowest structures were relaxed again in the large cell. There is no spin–orbit coupling, dispersion term or vibrational energy. Each run's spin is collinear and fixed. Open shells with no net spin were tried only on dangling bonds in a covalent crystal, or where some moments had turned over by themselves. Holes on separate anions were mostly tried only with parallel spins, so their net spin is undecided.", "known_error": "Against 60 measured levels of pairs, most of them in Si and none a deep one in an oxide, this method's HSE06 missed by 0.09 eV on average and by at most 0.42, so close levels or spins may be in the wrong order, and 14 of the 60 came out metastable or at or beyond a band's edge. Against 18 measured binding energies HSE06 missed by 0.21 eV on average and by at most 0.74, nearly always binding too strongly. Other functionals' values weren't checked against measurements. Levels in wide-gap oxides and nitrides are probably less sure, since they move with the share of exact exchange. The large cell moved about 95% of r²SCAN's levels and bindings by 0.09 eV or less, though it tends to move a layered host's further. Searching 61 defects again, with three times the random moves, found a lower state in HSE06 for 5 of them, by 0.2 to 0.5 eV, and at 7 of 183 stable charges.", "definitions": "The two parts are nearest neighbours of their kinds of site, and an interstitial lies beside its partner or on an atom beside it. A binding energy is the separate parts' energy less the pair's, so it's positive where they attract. At a fixed charge the parts share it in the cheapest way that their counted states allow, which may leave a hole (h⁺) or an electron (e⁻) to the crystal. At a given Fermi level each has its own stable charge, and electrons come and go at that level. A neutral defect is the lowest of its neutral state and its charged ones with their carriers given to the crystal, at the band's edge or self-trapped. Each charge has the lowest sites, shape and spin that were found for it, so a level may join states on unlike sites. Levels are thermodynamic. Stable charges, structures and unlabelled values are HSE06's. A level at or just beyond an edge is of a localised state, and may lie inside the real gap, above all where HSE06's is too narrow. Another functional's values are for the same charges, from its own valence band, and may lie outside its own gap. They're left out where no such state was obtained in it, or its lowest isn't counted. A state isn't counted if a carrier has over 30% of its weight spread on the far half of the atoms, so shallow, hydrogen-like levels are missing, and such a donor or acceptor shows as charged across the gap. Nor is one in which the host breaks down at an extreme charge, by joining its anions with more holes than the parts bring or by further atoms leaving their sites, though most that have a milder charge's shape do count, as do most pairs with v_O at +2. Such states weren't searched in full. A state's energy is its cell's less the perfect cell's, with its electrons exchanged at the valence band's top and no reservoir for its atoms. Its nearest atoms are in Å from its middle. An atom's moment is the spin in its share of the cell, which can be a neighbour's dangling bond's. A small v is a vacancy.", "notes_with_values_in_HSE06_unless_they_name_another_method": ["Some of these results are doubtful; see the notes after them."], "band_gap_eV": {"HSE06": 1.14, "r2SCAN": 0.77}, "binding_energies": {"at_fixed_charge": [{"reaction": "Au_Si(0) + N_Si(+1) → Au_Si–N_Si(+1)", "binding_eV": {"HSE06": 1.43, "r2SCAN": 1.43, "r2SCAN_in_the_large_cell": 1.46}}, {"reaction": "Au_Si(0) + N_Si(0) → Au_Si–N_Si(0)", "binding_eV": {"HSE06": 1.72, "r2SCAN": 1.54, "r2SCAN_in_the_large_cell": 1.53}}, {"reaction": "Au_Si(-1) + N_Si(0) → Au_Si–N_Si(-1)", "binding_eV": {"HSE06": 1.65, "r2SCAN": 1.52, "r2SCAN_in_the_large_cell": 1.52}}], "by_fermi_level_in_HSE06": [{"fermi_level": "the valence band's top", "reaction": "Au_Si(+1) + N_Si(+1) + e⁻ → Au_Si–N_Si(+1)", "binding_eV": {"HSE06": 1.25}}, {"fermi_level": "mid-gap", "reaction": "Au_Si(0) + N_Si(0) → Au_Si–N_Si(0)", "binding_eV": {"HSE06": 1.72}}, {"fermi_level": "the conduction band's bottom", "reaction": "Au_Si(-1) + N_Si(-1) → Au_Si–N_Si(-1) + e⁻", "binding_eV": {"HSE06": 1.43}}], "between_neutral_defects_in_HSE06": {"binding_eV": {"HSE06": 1.72}, "with_their_carriers_in_the_crystal": []}}, "stable_charges_in_HSE06": [1, 0, -1], "charge_transition_levels": [{"transition": "(+1/0)", "above_valence_band_eV": {"HSE06": 0.18, "r2SCAN": 0.05, "r2SCAN_in_the_large_cell": 0.1}, "below_conduction_band_in_HSE06_eV": 0.96}, {"transition": "(0/-1)", "above_valence_band_eV": {"HSE06": 0.75, "r2SCAN": 0.54, "r2SCAN_in_the_large_cell": 0.52}, "below_conduction_band_in_HSE06_eV": 0.4}], "levels_at_or_just_beyond_an_edge_in_HSE06": [{"transition": "(-1/-2)", "above_valence_band_eV": {"HSE06": 1.17, "r2SCAN": 0.94, "r2SCAN_in_the_large_cell": 0.92}, "below_conduction_band_in_HSE06_eV": -0.03}], "parts_alone": {"Au_Si": {"stable_charges_in_HSE06": [1, 0, -1], "charge_transition_levels": [{"transition": "(+1/0)", "above_valence_band_eV": {"HSE06": 0.19, "r2SCAN": 0.08, "r2SCAN_in_the_large_cell": 0.1}, "below_conduction_band_in_HSE06_eV": 0.96}, {"transition": "(0/-1)", "above_valence_band_eV": {"HSE06": 0.68, "r2SCAN": 0.52, "r2SCAN_in_the_large_cell": 0.51}, "below_conduction_band_in_HSE06_eV": 0.46}], "levels_at_or_just_beyond_an_edge_in_HSE06": [{"transition": "(+2/+1)", "above_valence_band_eV": {"HSE06": -0.08, "r2SCAN": -0.15, "r2SCAN_in_the_large_cell": -0.1}, "below_conduction_band_in_HSE06_eV": 1.23}, {"transition": "(-1/-2)", "above_valence_band_eV": {"HSE06": 1.18, "r2SCAN": 0.94, "r2SCAN_in_the_large_cell": 0.93}, "below_conduction_band_in_HSE06_eV": -0.04}]}, "N_Si": {"stable_charges_in_HSE06": [1, 0, -1], "charge_transition_levels": [{"transition": "(+1/0)", "above_valence_band_eV": {"HSE06": 0.47, "r2SCAN": 0.17, "r2SCAN_in_the_large_cell": 0.17}, "below_conduction_band_in_HSE06_eV": 0.68}, {"transition": "(0/-1)", "above_valence_band_eV": {"HSE06": 0.93, "r2SCAN": 0.68, "r2SCAN_in_the_large_cell": 0.67}, "below_conduction_band_in_HSE06_eV": 0.22}]}}, "states": [{"method": "HSE06, with r²SCAN's change to the finer mesh in its energy", "charge": 2, "stable_for_fermi_levels_eV": null, "net_spin_μB": 0, "structure": "One Au lies on a 4-fold site of Si, with 3 Si at 2.47 Å and 1 N at 2.77 Å. One N lies 0.47 Å from a 4-fold site of Si, with 3 Si at 1.86 to 1.87 Å. Those two atoms are 2.77 Å apart.", "energy_eV": {"HSE06": -12261.491}, "of_which_Kumagai_Oba_correction_eV": 0.388}, {"method": "HSE06, with r²SCAN's change to the finer mesh in its energy", "charge": 1, "stable_for_fermi_levels_eV": [0.0, 0.18], "net_spin_μB": 1, "structure": "One Au lies on a 4-fold site of Si, with 3 Si at 2.42 to 2.44 Å and 1 N at 2.91 Å. One N lies 0.51 Å from a 4-fold site of Si, with 3 Si at 1.85 Å. Those two atoms are 2.91 Å apart. Its largest moments, in μB, are 0.20 on Si, 0.19 on Au and 0.17 on Si.", "energy_eV": {"HSE06": -12261.611}, "of_which_Kumagai_Oba_correction_eV": 0.107, "nearest_atoms": ["Au 0.83 0.86 -0.83", "N -0.83 -0.86 0.83", "Si 0.49 -1.78 1.75", "Si -1.75 -1.78 -0.48", "Si -1.75 0.45 1.76", "Si -0.56 2.18 -2.31", "Si 2.33 2.16 0.55", "Si 2.26 -0.53 -2.23"]}, {"method": "HSE06, with r²SCAN's change to the finer mesh in its energy", "charge": 0, "stable_for_fermi_levels_eV": [0.18, 0.75], "net_spin_μB": 2, "structure": "One Au lies on a 4-fold site of Si, with 3 Si at 2.41 Å and 1 N at 2.95 Å. One N lies 0.53 Å from a 4-fold site of Si, with 3 Si at 1.85 Å. Those two atoms are 2.95 Å apart. Its largest moments, in μB, are 0.40 on Au, 0.26 on Si, 0.26 on Si and 0.26 on Si.", "energy_eV": {"HSE06": -12261.427}, "of_which_Kumagai_Oba_correction_eV": 0, "nearest_atoms": ["Au -0.85 0.85 0.85", "N 0.85 -0.85 -0.85", "Si 1.75 -1.75 0.48", "Si -0.48 -1.75 -1.75", "Si 1.76 0.48 -1.76", "Si -2.23 -0.56 2.23", "Si -2.23 2.23 -0.57", "Si 0.57 2.23 2.23"], "next_state_found": {"method": "HSE06, with r²SCAN's change to the finer mesh in its energy", "higher_by_eV": {"HSE06": 0.04}, "net_spin_μB": 0, "structure": "One Au lies on a 4-fold site of Si, with 3 Si at 2.37 to 2.39 Å. One N lies 0.54 Å from a 4-fold site of Si, with 3 Si at 1.84 Å. Those two atoms are 3.08 Å apart."}}, {"method": "HSE06, with r²SCAN's change to the finer mesh in its energy", "charge": -1, "stable_for_fermi_levels_eV": [0.75, 1.14], "net_spin_μB": 1, "structure": "One Au lies on a 4-fold site of Si, with 3 Si at 2.36 to 2.38 Å. One N lies 0.55 Å from a 4-fold site of Si, with 3 Si at 1.84 Å. Those two atoms are 3.06 Å apart. Its largest moments, in μB, are 0.21 on Au, 0.18 on Si and 0.18 on Si.", "energy_eV": {"HSE06": -12260.681}, "of_which_Kumagai_Oba_correction_eV": 0.081, "nearest_atoms": ["Au 0.85 -0.90 0.90", "N -0.85 0.90 -0.90", "Si -1.74 1.77 0.46", "Si -1.74 -0.46 -1.77", "Si 0.51 1.77 -1.77", "Si -0.63 -2.20 2.19", "Si 2.27 0.58 2.10", "Si 2.27 -2.11 -0.58"], "next_state_found": {"method": "HSE06", "higher_by_eV": {"HSE06": 0.59}, "net_spin_μB": 1, "structure": "One Si lies between the sites, with 1 N at 1.78 Å, 4 Si at 2.40 to 3.01 Å and 1 Au at 2.41 Å. One Au lies 0.72 Å from a 4-fold site of Si, with 5 Si at 2.41 to 2.85 Å. One N lies 0.74 Å from a 4-fold site of Si, with 3 Si at 1.78 to 1.80 Å. A 4-fold site of Si is empty, 1.50 Å from the Si, 1.65 Å from the Au and 2.60 Å from the N. Its largest moments, in μB, are 0.28 on Si and 0.14 on Au."}}, {"method": "HSE06, with r²SCAN's change to the finer mesh in its energy", "charge": -2, "stable_for_fermi_levels_eV": null, "net_spin_μB": 0, "structure": "One Au lies on a 4-fold site of Si, with 3 Si at 2.35 Å and 1 N at 3.02 Å. One N lies 0.56 Å from a 4-fold site of Si, with 3 Si at 1.83 Å. Those two atoms are 3.02 Å apart.", "energy_eV": {"HSE06": -12259.512}, "of_which_Kumagai_Oba_correction_eV": 0.356}], "search": {"charges_tried": [-4, -3, -2, -1, 0, 1, 2, 3, 4], "r2SCAN_relaxations_in_the_small_cell": 387, "r2SCAN_relaxations_in_the_main_cell": 30, "HSE06_relaxations": 8}, "host_crystal": {"lattice": "relaxed in r²SCAN", "primitive_cell_Å": ["0.0000 2.7221 -2.7221", "-2.7221 -2.7221 0.0000", "0.0000 2.7221 2.7221"], "atoms_Å": ["Si -2.0415 0.6805 -2.0416", "Si -0.6805 2.0416 2.0416"], "static_permittivity_in_r2SCAN_xx_yy_zz": [11.7, 11.7, 11.7], "supercells": {"small": {"atoms": 64, "nearest_image_Å": 10.9}, "main": {"atoms": 216, "nearest_image_Å": 16.3, "matrix": [[-3, -6, -3], [-3, 0, 3], [-3, 0, -3]], "k_point": [0.23, -0.23, -0.25]}, "large": {"atoms": 512, "nearest_image_Å": 21.8}}}, "notes_on_the_results": {"notes_with_values_in_HSE06_unless_they_name_another_method": ["Au_Si–N_Si(0) has another spin within 0.1 eV, so its spin is undecided.", "Au_Si(+1) has another spin within 0.1 eV, so its spin is undecided.", "Au_Si(0) has another spin within 0.1 eV, so its spin is undecided.", "Au_Si(-1) has another spin within 0.1 eV, so its spin is undecided."]}, "run_times": ["search of many r²SCAN relaxations, four at a time, in the small cell, 14 runs (64 atoms): 575 to 1,202 s each on 16 vCPUs (AMD EPYC).", "r²SCAN relaxation, in the main cell, 34 runs: 70 to 475 s each on 8 vCPUs (AMD EPYC).", "HSE06 band edges, in the primitive cell (2 atoms): 7 s on 32 vCPUs (AMD EPYC).", "r²SCAN band edges, in the primitive cell, 2 runs (2 atoms): 6 to 14 s each on 32 vCPUs (AMD EPYC).", "HSE06 relaxation, in the main cell, 9 runs: 7 to 21 s each on one H100.", "r²SCAN single point, in the main cell on 2×2×2 k-points, 18 runs: 87 to 363 s each on 16 vCPUs (AMD EPYC, Intel Xeon).", "r²SCAN single point, in the main cell, 6 runs: 67 to 164 s each on 8 vCPUs (AMD EPYC).", "r²SCAN relaxation, in the large cell: 113 s on 32 vCPUs (AMD EPYC).", "r²SCAN relaxation, in the large cell, 5 runs: 10 to 21 s each on one H100."]}